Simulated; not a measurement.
{"formula": "SrPd6Sb4", "space_group": "P-6m2", "property": "optical response and colour of a metal", "method": {"name": "r²SCAN", "program": "dft", "known_error": "In our tests on 21 metals, its reflectance near 633 nm missed the measured one by 4 percentage points in the median, but by 19 to 28 in copper, TiN and AuAl₂, and in an earlier test by 38 in VN."}, "notes": ["The spectrum is that of independent particles, without local fields or spin–orbit coupling. The free electrons' damping isn't calculated, but taken as 0.1 eV. The transitions between bands are smeared by 0.1 eV, and their lifetimes, which would smooth peaks and dips, are left out.", "A reflectance is a flat surface's at normal incidence, and the colour is that of its mirror reflection in daylight. They and ε are means over polarisations. The film is free-standing and has that mean ε, and the sunlight is AM1.5G. The sphere is far smaller than the wavelength, and a value for a range is a mean over photon energy.", "The lowest plasmon is taken as the first energy at which ε₁ rises through zero with an ε₂ under 2, or under 5 if that zero is sharp. The strongest peak of energy loss can lie far higher. Over 8 eV ε₁ often grazes zero, so the plasmon can be many eV wide, and another zero could have counted. Its energy hasn't been tested against measurement."], "structure": {"cell": {"a": 7.706, "c": 4.257}, "sites": [["Sr", "1a", 0, 0, 0], ["Pd", "3j", 0.5399, 0.4601, 0], ["Pd", "3k", 0.2049, 0.7951, 0.5], ["Sb", "1c", "1/3", "2/3", 0], ["Sb", "3k", 0.81, 0.19, 0.5]], "relaxed_in": "r²SCAN", "starting_structure": "a calculated one from the Alexandria database"}, "values": {"unscreened_plasma_energy_of_free_electrons_eV": 4.01, "least_unscreened_plasma_energy_over_polarisations_eV": 3.72, "polarisation_of_plasmon_and_onset": "along c", "lowest_plasmon_eV": 14.44, "interband_onset_eV": null, "reflectance_percent": {"450 nm": 37, "550 nm": 48, "633 nm": 57, "650 nm": 59}, "permittivity_at_633_nm": {"ε1": -6.1, "ε2": 12}, "interband_ε2": {"0.5 eV": 90, "0.75 eV": 61, "1 eV": 30, "1.25 eV": 27, "1.5 eV": 18, "2 eV": 11, "3 eV": 9.2, "5 eV": 7.1}, "plasmonic_quality_−ε1/ε2_at_633_nm": 0.53, "colour_CIELAB": {"L*": 75, "a*": 4, "b*": 12, "C*": 12}, "sunlight_absorbed_by_an_opaque_piece_percent": 40, "daylight_through_a_10_nm_film_percent": 41, "width_of_hyperbolic_range_eV": 0.0, "absorption_of_a_small_sphere_in_water_um2_per_um3": {"400 to 700 nm": 24, "700 to 1350 nm": 5.9}, "mean_interband_ε2_from_800_to_2500_nm": 41}, "ground_state": {"method": "r²SCAN", "program": "dft", "energy_above_hull_meV_per_atom": 39, "magnetic_order": "none"}, "notes_on_the_results": {"notes": ["The free electrons' plasma energy is 4.01 eV (3.7 across c and 4.5 along c). The plasmon is given for light polarised along c, where the crystal conducts best. That polarisation's ε₁ first rises through zero at 2.31 eV, but with an ε₂ of 7.9 that is too damped to count as a plasmon. The lowest zero that is sharp, or has little loss, is the plasmon at 14.44 eV.", "For light polarised along c, the ε₂ of the transitions between bands is already over 1 at 0.3 eV, the lowest energy that is looked at, so no onset is given. A clear window, in which it stays under 1 just above the plasmon, is looked for only where the plasmon lies under 5 eV.", "At 633 nm, by axis, ε is −7.9 + 13i across c and −2.5 + 7.9i along c. Depending on the polarisation, it reflects 62% across c and 47% along c, a contrast of 15 points.", "The absorption of a small sphere of it in water has no strong, clear peak between 0.5 and 5 eV, but rises to 63 μm² per μm³ by 5 eV. The sphere's plasmon needs ε₁ near −3.5 and a small ε₂.", "From 4.32 eV to 4.94 eV, ε₁ is negative for one polarisation and positive for another, and that is the widest of several such stretches. But to count as hyperbolic it has to be larger in size than ε₂ in both, and no such range is 0.05 eV wide. Within that stretch it comes nearest at 4.72 eV, where ε is −0.84 + 6.7i across c and 0.86 + 8.4i along c."]}, "run_times": {"this_property": ["r²SCAN single point with independent-particle optics (11 atoms, 360 k-points, 190 bands, k·p interpolation between the k-points): 3.1 min on 4 vCPUs (AMD EPYC)."]}}